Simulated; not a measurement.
{"formula": "Ni4CuAl2", "space_group": "P2_1/m", "property": "relaxed structure and formation energy", "method": {"name": "r²SCAN", "program": "dft", "known_error": "On alloys and other crystals with few anions or none in our tests, it missed measured formation enthalpies by 0.05 eV per atom and volumes by 1.5% on average. Its competing phases and elements may have used any of our builds. Put on one zero, their energies agreed within 0.13 meV per atom in nine of ten, but about one magnetic run in fifty ended in another state."}, "notes": ["A learned potential took the relaxation's first steps, and DFT finished it. No distortion of lower symmetry was looked for, except any that an order of spins or orbitals brings, so the crystal may be unstable against one.", "The hull is built from a list of measured and predicted phases of these elements, in the same method. Most of those were relaxed by a learned potential and then loosely by DFT, which in a few left the potential's cell as it was.", "In our tests the cohesive energies of 22 transition metals missed by 0.4 eV per atom on average, and a compound carries its elements' errors in proportion.", "The states at the Fermi level are averaged over about 0.1 eV.", "A label such as Ni1 counts that element's sites, in the structure's order.", "The formation energy is relative to ferromagnetic fcc Ni, fcc Cu and fcc Al.", "Our list of phases has no other structure of this formula, so none was compared."], "values": {"formation_energy_eV_per_atom": -0.37, "energy_above_hull_meV_per_atom": 72, "cohesive_energy_eV_per_atom": 4.61, "band_gap_eV": 0.0, "states_at_fermi_level_per_eV_per_atom": 0.54, "unenhanced_sommerfeld_coefficient_mJ_per_K2_per_mol_of_atoms": 1.28, "density_g_per_cm3": 7.4, "volume_Å3_per_atom": 11.3, "magnetic_order": "none", "dimensions_of_bonding": 3, "is_polar": false, "nearest_neighbours_Å": {"Ni–Al": 2.46, "Ni–Cu": 2.47, "Ni–Ni": 2.48}, "neighbours": {"Ni1": "4 Al (1 at 2.46, 1 at 2.48 and 2 at 2.52 Å), 2 Cu at 2.47 and 2.59 Å and 6 Ni at 2.48 to 2.58 Å [anticuboctahedron]", "Ni2": "5 Al at 2.48 to 2.61 Å, 4 Ni (2 at 2.50 and 2 at 2.53 Å) and 3 Cu (1 at 2.52 and 2 at 2.53 Å) [anticuboctahedron]", "Ni3": "7 Ni at 2.48 to 2.58 Å, 4 Al (1 at 2.50, 1 at 2.51 and 2 at 2.53 Å) and 1 Cu at 2.54 Å [anticuboctahedron]", "Ni4": "5 Al at 2.49 to 2.58 Å, 5 Ni (1 at 2.49, 2 at 2.52 and 2 at 2.53 Å) and 2 Cu at 2.50 Å [anticuboctahedron]", "Cu": "8 Ni at 2.47 to 2.59 Å and 4 Al (1 at 2.48, 2 at 2.52 and 1 at 2.54 Å) [anticuboctahedron]", "Al1": "10 Ni at 2.48 to 2.58 Å and 2 Cu at 2.52 Å [anticuboctahedron]", "Al2": "8 Ni at 2.46 to 2.61 Å, 2 Cu at 2.48 and 2.54 Å and 2 Al at 2.62 Å [anticuboctahedron]"}, "lowest_mixture_of_other_formulas": [{"formula": "Ni2CuAl", "space_group": "P4/mmm", "share_of_atoms": 0.571, "formation_energy_eV_per_atom": -0.387, "structure_is_by_analogy": true}, {"formula": "Ni2Al", "space_group": "Pmma", "share_of_atoms": 0.429, "formation_energy_eV_per_atom": -0.515, "structure_is_by_analogy": true}], "energy_above_that_mixture_meV_per_atom": 72}, "structure": {"cell": {"a": 4.4, "b": 4.087, "c": 9.055, "beta": 103.72}, "sites": [["Ni", "2e", 0.1029, 0.25, 0.3593], ["Ni", "2e", 0.3804, 0.25, 0.9297], ["Ni", "2e", 0.6647, 0.25, 0.5051], ["Ni", "2e", 0.8111, 0.25, 0.7879], ["Cu", "2e", 0.5171, 0.25, 0.2166], ["Al", "2e", 0.2327, 0.25, 0.6414], ["Al", "2e", 0.9418, 0.25, 0.0794]], "relaxed_in": "r²SCAN", "before_relaxation": {"source": "a calculated one from the Alexandria database", "space_group": "P2_1/m", "cell": {"a": 4.443, "b": 4.135, "c": 9.158, "beta": 103.71}, "sites": [["Ni", "2e", 0.1017, 0.25, 0.3588], ["Ni", "2e", 0.3804, 0.25, 0.9299], ["Ni", "2e", 0.6651, 0.25, 0.5055], ["Ni", "2e", 0.8128, 0.25, 0.789], ["Cu", "2e", 0.517, 0.25, 0.2168], ["Al", "2e", 0.2328, 0.25, 0.6409], ["Al", "2e", 0.9416, 0.25, 0.0793]]}}, "notes_on_the_results": {"notes": ["No lower state came from starting with parallel or opposed spins."]}, "run_times": {"relaxation_and_ground_state": ["The learned potential PET-OMat, first guess at the structure, which DFT may not use (14 atoms): 11 s on 4 vCPUs (AMD EPYC).", "r²SCAN single point, 2 runs (14 atoms): 24 s (60 k-points, spin-polarised) and 28 s (210 k-points, light settings) on 4 vCPUs (Intel Xeon).", "r²SCAN single point, 10 runs (14 atoms): from 10 s to 33 s (both of those: 210 k-points, spin-polarised, light settings) on 16 vCPUs, summing to 3.3 min.", "r²SCAN relaxation, 2 runs (14 atoms, 5 steps): 11 s (252 k-points) and 14 s (528 k-points) on 16 vCPUs (AMD EPYC).", "r²SCAN single point with band energies (14 atoms, 270 k-points, bands at 384 k-points): 18 s on 16 vCPUs (Intel Xeon).", "Together these used 68 vCPU-minutes."]}}